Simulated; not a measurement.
{"formula": "C15H14Cl2N2O2", "space_group": "P-1", "property": "band gap", "method": {"name": "HSE06, without phonons or spin–orbit coupling, but for the values that name the coupling", "program": "dft", "known_error": "In our tests on crystals of molecules or rare-gas atoms, HSE06's gap was 2 to 4.6 eV narrower than our G₀W₀'s and 3.8 narrower than one measured band gap, though 0.3 above one edge of absorption."}, "notes": ["HSE06's band edges were sought on its k-mesh, at points where the ground state's bands lie at or near their edges, and where its own levels pointed to a narrower gap. So a place that symmetry doesn't fix is usually taken from those bands, and is only rough.", "Coordinates of k are in the reciprocal axes of the conventional cell."], "values": {"band_gap_eV": 4.2, "gap_type": "indirect", "valence_top_at": "zone-boundary point k = (0, 0.5, −0.5)", "conduction_bottom_at": "zone-boundary point k = (0.5, 0, 0.5)", "least_direct_gap_eV": 4.32, "least_direct_gap_at": "near k = (−0.39, 0.2, 0.28)", "band_gap_with_spin_orbit_eV": 4.2}, "structure": {"cell": {"a": 7.061, "b": 8.684, "c": 12.584, "alpha": 90.26, "beta": 87.96, "gamma": 68.71}, "sites": [["C", "2i", 0.0237, 0.3073, 0.4338], ["C", "2i", 0.0455, 0.1576, 0.8893], ["C", "2i", 0.0743, 0.5931, 0.6616], ["C", "2i", 0.0656, 0.7101, 0.0303], ["C", "2i", 0.1146, 0.63, 0.8547], ["C", "2i", 0.203, 0.5573, 0.0595], ["C", "2i", 0.2279, 0.0568, 0.5804], ["C", "2i", 0.2276, 0.0273, 0.4716], ["C", "2i", 0.2561, 0.4743, 0.8762], ["C", "2i", 0.3014, 0.4366, 0.9819], ["C", "2i", 0.332, 0.9284, 0.6467], ["C", "2i", 0.3347, 0.8683, 0.43], ["C", "2i", 0.4461, 0.2703, 0.0128], ["C", "2i", 0.4374, 0.7723, 0.6033], ["C", "2i", 0.4414, 0.7403, 0.4948], ["H", "2i", -0.0249, 0.795, 0.1912], ["H", "2i", 0.0067, 0.9465, 0.1049], ["H", "2i", 0.0399, 0.1967, 0.2501], ["H", "2i", 0.0966, 0.6855, 0.5067], ["H", "2i", 0.1248, 0.3619, 0.4689], ["H", "2i", 0.1519, 0.1803, 0.6136], ["H", "2i", 0.2078, 0.1091, 0.905], ["H", "2i", 0.2313, 0.5319, 0.1428], ["H", "2i", 0.3246, 0.3861, 0.8123], ["H", "2i", 0.3328, 0.9508, 0.7313], ["H", "2i", 0.3613, 0.2016, 0.052], ["H", "2i", 0.472, 0.3799, 0.54], ["H", "2i", 0.4459, 0.7175, 0.9309], ["H", "2i", 0.469, 0.8018, 0.0562], ["O", "2i", 0.132, 0.1417, 0.4], ["O", "2i", 0.1667, 0.4438, 0.6509], ["N", "2i", 0.0232, 0.7465, 0.9285], ["N", "2i", 0.0511, 0.6825, 0.7525], ["Cl", "2i", 0.3333, 0.8344, 0.2947], ["Cl", "2i", 0.4308, 0.3889, 0.3148]], "relaxed_in": "r²SCAN+rVV10", "starting_structure": "a measured one from the Crystallography Open Database"}, "ground_state": {"method": "r²SCAN+rVV10", "program": "dft", "energy_above_hull_meV_per_atom": 270, "band_gap_eV": 3.45, "magnetic_order": "none"}, "notes_on_the_results": {"notes": ["Spin–orbit coupling doesn't change the gap in r²SCAN on this structure, and so is taken not to change HSE06's.", "The remaining notes are on the crystal's structure and ground state.", "Its volume ends 6% smaller than in the measured structure from which it began. The calculation leaves out thermal and zero-point expansion."]}, "run_times": {"this_property": ["HSE06 single point with band energies (70 atoms, 12 k-points, bands at 7 k-points): 41 s on 32 vCPUs (Intel Xeon).", "r²SCAN single point, 2 runs (70 atoms): 8 s (18 k-points) and 21 s (72 k-points) on 16 vCPUs (AMD EPYC).", "r²SCAN single point with band energies, 2 runs (70 atoms, 18 k-points): 27 s (bands at 94 k-points) and 30 s (bands at 51 k-points) on 16 vCPUs.", "r²SCAN+SOC single point with band energies (70 atoms, 18 k-points, with a search for the band edges over many further k-points): 48 s on 16 vCPUs (Intel Xeon).", "Together these used 58 vCPU-minutes.", "Of these, the runs added for a study of the band edges with spin–orbit coupling (methods run: r²SCAN, r²SCAN+SOC) used 36 vCPU-minutes.", "A calculation may also rest on runs that weren't added for it."]}}